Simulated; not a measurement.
{"formula": "WCo2Ni", "space_group": "P4/mmm", "property": "optical response and colour of a metal", "method": {"name": "r²SCAN", "program": "dft", "known_error": "In our tests on 21 metals, its reflectance near 633 nm missed the measured one by 4 percentage points in the median, but by 19 to 28 in copper, TiN and AuAl₂, and in an earlier test by 38 in VN."}, "notes": ["The spectrum is that of independent particles, without local fields or spin–orbit coupling. The free electrons' damping isn't calculated, but taken as 0.1 eV. The transitions between bands are smeared by 0.1 eV, and their lifetimes, which would smooth peaks and dips, are left out.", "A reflectance is a flat surface's at normal incidence, and the colour is that of its mirror reflection in daylight. They and ε are means over polarisations. The film is free-standing and has that mean ε, and the sunlight is AM1.5G. The sphere is far smaller than the wavelength, and a value for a range is a mean over photon energy.", "These are the figures of the magnetic order that is given, and can change much with that order. The plasma energy and colour can be far off if the moments are false.", "The lowest plasmon is taken as the first energy at which ε₁ rises through zero with an ε₂ under 2, or under 5 if that zero is sharp. The strongest peak of energy loss can lie far higher. Over 8 eV ε₁ often grazes zero, so the plasmon can be many eV wide, and another zero could have counted. Its energy hasn't been tested against measurement.", "The remaining notes are on the crystal's structure and ground state.", "r²SCAN puts the magnetic metals Cr, Fe and Co too low in energy beside many of their compounds, so one that has been made can seem unstable, most of all where that element is among its competing phases.", "r²SCAN can give a metal moments that are too large, or that the real one lacks, and can choose the wrong order."], "structure": {"cell": {"a": 3.639, "c": 3.475}, "sites": [["W", "1a", 0, 0, 0], ["Co", "2e", 0, 0.5, 0.5], ["Ni", "1c", 0.5, 0.5, 0]], "relaxed_in": "r²SCAN", "starting_structure": "a calculated one from the Alexandria database"}, "values": {"unscreened_plasma_energy_of_free_electrons_eV": 2.52, "least_unscreened_plasma_energy_over_polarisations_eV": 2.39, "polarisation_of_plasmon_and_onset": "none, as they are those of the mean ε", "lowest_plasmon_eV": 17.45, "interband_onset_eV": null, "reflectance_percent": {"450 nm": 66, "550 nm": 65, "633 nm": 66, "650 nm": 66}, "permittivity_at_633_nm": {"ε1": 3.3, "ε2": 48}, "interband_ε2": {"0.5 eV": 62, "0.75 eV": 47, "1 eV": 40, "1.25 eV": 48, "1.5 eV": 53, "2 eV": 46, "3 eV": 28, "5 eV": 7.8}, "colour_CIELAB": {"L*": 85, "a*": 0, "b*": 0, "C*": 0}, "sunlight_absorbed_by_an_opaque_piece_percent": 35, "daylight_through_a_10_nm_film_percent": 9, "width_of_hyperbolic_range_eV": 0.0, "absorption_of_a_small_sphere_in_water_um2_per_um3": {"400 to 700 nm": 7.0, "700 to 1350 nm": 2.1}, "mean_interband_ε2_from_800_to_2500_nm": 48}, "ground_state": {"method": "r²SCAN", "program": "dft", "energy_above_hull_meV_per_atom": 149, "magnetic_order": "antiferromagnetic"}, "notes_on_the_results": {"notes": ["The free electrons' plasma energy is 2.52 eV (2.6 across c and 2.4 along c). The mean ε₁ first rises through zero at 0.27 eV, but with an ε₂ of 124 that is too damped to count as a plasmon. The lowest zero that is sharp, or has little loss, is the plasmon at 17.45 eV.", "Up to 8 eV, the mean ε₂ of the transitions between bands has local peaks of 56 at 1.7 eV and 5.4 at 7.6 eV. It is already over 1 at 0.3 eV, the lowest energy that is looked at, so no onset is given. A clear window, in which it stays under 1 just above the plasmon, is looked for only where the plasmon lies under 5 eV.", "At 633 nm, by axis, ε is 5.6 + 47i across c and −1.4 + 49i along c. Depending on the polarisation, it reflects 65% across c and 67% along c, a contrast of 2 points.", "The absorption of a small sphere of it in water has no strong, clear peak between 0.5 and 5 eV, but rises to 62 μm² per μm³ by 5 eV. The sphere's plasmon needs ε₁ near −3.5 and a small ε₂.", "From 1.87 eV to 2.28 eV, ε₁ is negative for one polarisation and positive for another, and that is the widest of several such stretches. But to count as hyperbolic it has to be larger in size than ε₂ in both, and no such range is 0.05 eV wide. Within that stretch it comes nearest at 2.16 eV, where ε is 3.1 + 44i across c and −3.0 + 43i along c."]}, "run_times": {"this_property": ["r²SCAN single point with independent-particle optics (8 atoms, 2,268 k-points, 567-point k-mesh for the optics, 138 bands, k·p interpolation between the k-points, spin-polarised): 97 s on 16 vCPUs (Intel Xeon)."]}}